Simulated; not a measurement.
{"film": "amorphous In–Ga–Zn oxide (In:Ga:Zn = 4:2:3)", "defect": "an added O₂ molecule", "series": "O₂ molecules in amorphous In–Ga–Zn oxide (In:Ga:Zn = 4:2:3), from site to site", "method": "Plane-wave PAW DFT in our DFT code, at the one k-point (¼, ¼, ¼) and at the film's own fixed lattice. r²SCAN found the structures, with the middle of a smooth cutoff at 330 eV in the searches and then at 540 eV. HSE06, DD-PBE0 and HISS are single points at those structures, at 510 eV. DD-PBE0 has 1/ε∞ = 0.267 of exact exchange, by the film's calculated ε∞, and HISS is a double range-separated hybrid. An even number of electrons was relaxed without spin, and then tested for a lower magnetic state in r²SCAN, but not in the hybrids. \"HSE06, relaxed\" is no single point, but has each structure converged again in HSE06. At each charge DFT relaxed starting structures about the site. Where a first round of those gave a form of the wanted sort, with an even number of electrons, a learned potential proposed more. The lowest form of that sort was taken, which needn't be the lowest in the cell. Where hops were searched, it then settled, step by step, into any lower minimum that it reaches with its charge kept, either over less than 0.2 eV or, if that minimum is no hop away, by a way no higher than its lowest hop. The film wasn't annealed about it. The two added O stay bonded: as a molecule at 0, a superoxide at −1 and a peroxide at −2. Unlike other even forms, the molecule was relaxed with spin, as a triplet, and has to keep at least 1.4 of its spin of 2 on its own atoms. Two separate added O may lie lower, and so may the charge −4, as two oxide ions. The first starts lay within about 3.5 Å of the chosen O, and were followed wherever they relaxed to. No dispersion correction was added, which would lower a molecule's energy in the film. Its turning and rattling are treated as harmonic vibrations, which is crude in a wide void. A formation energy has the Fermi level at the same method's conduction edge, counts O from ½O₂ at rest, and has Kumagai and Oba's correction for a charge's images. A level (q/q′) is the Fermi level at which those charges' lowest forms tie. Unless they say otherwise, levels are counted from the same method's conduction edge in the perfect cell, with its atoms at rest, so a positive one is in the band. The valence edge is that cell's highest filled level, and a level under it means that the holes would rather be in the band. Two charges' forms may lie at different places, and what is calculated from both then includes the energy of that move. The edges are from a 2×2×2 mesh through Γ. Electrons that spread over more than a quarter of the atoms are the band's, and give no value. Atoms' charges and spins, lengths and harmonic wavenumbers are r²SCAN's, the last with all but the defect's own atoms held. A free energy adds the ideal gases, those atoms' modes and an O₂'s spin states, less the chosen O's three modes for each O of the film that those atoms include or replace, and no other change in the film's vibrations or edges. To see whether the glass itself had relaxed, each of r²SCAN's forms was undone and relaxed, which can miss a gain. A form one hop away wasn't, and may include one. It's the end of a hop that was recorded, and others may end lower. In, Ga and Zn count as bonded to O, F or N within 2.65, 2.35 and 2.5 Å, and to Cl within 0.35 more. Two anions are bonded within 2.1 Å, or 2.3 with Cl. A metal's count of O leaves out an added O₂. Its bond to O is broken or made if it passes that length by 0.15 Å on both sides. Coordinates are in Å from the middle of the defect's anions, or from the O that has most of a lone hole, as are a form's distances to the chosen site and to other forms. The film's change leaves out any atom that is added or taken out, with its bonds.", "film's_making": "The film is modelled by 6 cubic, periodic and stoichiometric cells of 168 atoms, with no surface and no hydrogen of their own. A learned potential cooled each from a melt, at 10 K/ps from 1,900 to 700 K, at no pressure. 2 more of this film's cells were dropped for beginning to crystallise. r²SCAN relaxed the cells to zero pressure, though a cube keeps a shear stress of about 1 GPa, and aged them: it put a vacancy (neutral, and +2) or a proton at each O, or a hydride beside each metal atom, relaxed, undid that and relaxed again, and kept any form that was over 0.04 eV lower with no O–O or metal–metal bond. A wider search can still find lower ones. A sputtered or ALD film isn't made so, and its structure may differ.", "known_errors": "At 30 sites of ten such defects in three compositions, r²SCAN's search was repeated with up to twice the starts and other random shakes. Of their 55 forms, 51 kept their energy within 0.05 eV. The other four differed by 0.3 to 0.5 eV (20 to 35% of r²SCAN's mean gap), two each way, so a search can miss a lower form. In cells four times as large, relaxed again in r²SCAN at the lower cutoff and with no new search, 55 formation energies moved by 0.13 eV, and 39 levels by 0.12 (root mean squares; both about 9% of that gap). Those of charged added O, of two holes and of two trapped electrons moved by up to 0.5. At the same structures, 16 r²SCAN levels differed in VASP by 0.04 eV, and 47 formation energies by 0.08 (root mean squares; 3 and 6% of that gap). From each method's conduction edge, 27 two-electron levels of added O, and of N, F or Cl in an O's place, lay on average 0.60 eV higher in r²SCAN than in the RPA with G₀W₀'s edge, and 0.42 higher in HSE06 (20 and 14% of G₀W₀'s gap). DD-PBE0's and HISS's differed from the RPA's by 2 and 4% of it (root mean squares).", "lab_check": "No energy or level of this defect in an amorphous film was compared with a measurement, so those and their trends with composition are unchecked. We found no sound measured energy of a peroxide of In, Ga or Zn. In crystals, the enthalpies of making Li₂O₂, SrO₂ and BaO₂ from their metals' oxides and O₂ were compared with measured ones, at 298 K and with r²SCAN's harmonic modes. HSE06's were too high by 0.29 eV for each added O (a root mean square; 49% of their size), which misses our bar of 0.2 eV, DD-PBE0's by 49%, HISS's by 41% and r²SCAN's by 27%. HSE06's changes between metals were off by 17% of the measured changes, within our bar of 50%. HSE06's gap of amorphous InGaZnO₄ is 21% under measured ones, and DD-PBE0's and HISS's are 8 to 9% over.", "cell": {"atoms": "In32 Ga16 Zn24 O96", "side_Å": 12.96, "film's_density_g/cm³": 6.04}, "site": "cell 4, site 94, an O that was chosen beside its cell's widest void", "cell's_gap_eV": {"r²SCAN": 1.03, "HSE06": 2.09, "DD-PBE0": 2.94, "HISS": 3.02, "HSE06, relaxed": 2.14}, "calculated_static_permittivity_in_the_correction": 13.1, "charges": [{"charge": "0", "starting_structures": "37, of which 7 shared their charge with a band, or had another spin on the molecule", "it_is": "a triplet O₂ molecule", "bonds": ["O–O at 1.217 Å"], "its_anions": [{"atom": "O", "its_metals_(and_how_many_O_each_has)": "none", "Bader_charge_e": 0.0, "spin": 0.98}, {"atom": "O", "its_metals_(and_how_many_O_each_has)": "none", "Bader_charge_e": -0.12, "spin": 0.85}], "from_the_chosen_site_Å": 2.03, "film's_change": {"furthest_move": "O by 1.28 Å", "move_over_0.5_Å": "3 O", "bonds_broken": "3 In–O", "bonds_made": "1 Ga–O"}, "atoms_within_3.5_Å_xyz": "O 0.23 0.45 -0.34; O -0.23 -0.45 0.34; O 0.83 -1.27 -2.27; In -0.84 1.07 2.56; O 1.37 0.66 2.54; O 2.51 -1.45 0.68; In 1.22 -2.62 -0.72; O -0.06 2.65 1.38; O -1.52 2.33 -1.20; O -2.61 0.71 1.46; Ga -1.02 -1.08 -2.69; O -2.53 -0.22 -1.95; O 2.56 2.04 -0.04; In -3.13 1.12 -0.51; O -1.04 -2.81 -1.54; Ga 2.03 -1.07 2.51; Ga 1.89 2.32 1.77", "its_own_atoms'_wavenumbers_cm⁻¹": [1509, 197, 176, 146, 128, 73], "formation_energy_eV": {"r²SCAN": 0.42, "HSE06": 0.9, "DD-PBE0": 0.91, "HISS": 1.0, "HSE06, relaxed": 0.88}, "to_add_for_a_free_energy_eV": {"against": "0.2 bar of O₂", "100 °C": 0.61}}, {"charge": "−1", "starting_structures": "14, of which 4 shared their charge with a band, or had another spin on the molecule", "it_is": "a superoxide ion", "bonds": ["O–O at 1.317 Å"], "its_anions": [{"atom": "O", "its_metals_(and_how_many_O_each_has)": "In at 2.40 Å (4 O)", "Bader_charge_e": -0.37, "spin": 0.49}, {"atom": "O", "its_metals_(and_how_many_O_each_has)": "Ga at 2.03 Å (4 O), In at 2.60 Å (5 O)", "Bader_charge_e": -0.42, "spin": 0.44}], "from_the_chosen_site_Å": 2.05, "film's_change": {"furthest_move": "O by 0.80 Å", "move_over_0.5_Å": "1 O"}, "atoms_within_3.5_Å_xyz": "O 0.34 -0.35 0.45; O -0.34 0.35 -0.45; Ga -0.48 -0.42 -2.32; In 1.75 -2.01 -0.54; O 1.39 -0.86 -2.24; In -0.37 1.46 2.43; O -2.15 -1.77 0.93; O -2.24 1.21 1.48; O -0.86 -2.20 -1.78; In -2.66 1.52 -0.55; O -2.26 0.29 -2.20; O -1.12 2.79 -1.26; O 3.04 -0.94 0.80; O 0.39 3.09 1.32; O 1.84 1.16 2.59; Zn -0.76 -2.86 1.72", "its_own_atoms'_wavenumbers_cm⁻¹": [1206, 456, 275, 222, 183, 160], "formation_energy_eV": {"r²SCAN": -0.35, "HSE06": -0.12, "DD-PBE0": -0.51, "HISS": -0.64, "HSE06, relaxed": -0.16}, "of_which_the_images'_correction_in_r²SCAN_eV": 0.09, "to_add_for_a_free_energy_eV": {"against": "0.2 bar of O₂", "100 °C": 0.7}}, {"charge": "−2", "starting_structures": "58", "it_is": "a peroxide ion", "bonds": ["O–O at 1.479 Å"], "its_anions": [{"atom": "O", "its_metals_(and_how_many_O_each_has)": "Zn at 2.11 Å (3 O), In at 2.25 Å (5 O)", "Bader_charge_e": -0.68}, {"atom": "O", "its_metals_(and_how_many_O_each_has)": "Ga at 1.96 Å (4 O), In at 2.21 Å (5 O)", "Bader_charge_e": -0.74}], "from_the_chosen_site_Å": 2.25, "film's_change": {"furthest_move": "O by 1.57 Å", "move_over_0.5_Å": "7 O, 2 Zn, 1 In and 1 Ga", "bonds_broken": "2 In–O, 1 Ga–O and 5 Zn–O", "bonds_made": "4 In–O, 1 Ga–O and 1 Zn–O"}, "its_own_atoms'_wavenumbers_cm⁻¹": [874, 448, 429, 335, 265, 241], "formation_energy_eV": {"r²SCAN": -0.67, "HSE06": -0.59, "DD-PBE0": -1.35, "HISS": -1.56, "HSE06, relaxed": -0.68}, "of_which_the_images'_correction_in_r²SCAN_eV": 0.39, "to_add_for_a_free_energy_eV": {"against": "0.2 bar of O₂"}}], "between_the_charges'_forms_in_r²SCAN_Å": {"0 and −1": 0.6, "0 and −2": 1.0, "−1 and −2": 0.7}, "levels_from_the_conduction_edge_eV": {"(0/−2)": {"r²SCAN": -0.54, "HSE06": -0.75, "DD-PBE0": -1.13, "HISS": -1.28, "HSE06, relaxed": -0.78}, "(0/−1)": {"r²SCAN": -0.77, "HSE06": -1.03, "DD-PBE0": -1.41, "HISS": -1.64, "HSE06, relaxed": -1.04}, "(−1/−2)": {"r²SCAN": -0.31, "HSE06": -0.47, "DD-PBE0": -0.84, "HISS": -0.91, "HSE06, relaxed": -0.52}}, "correlation_energy_U,_the_second_electron's_level_less_the_first's_eV": {"r²SCAN": 0.45, "HSE06": 0.55, "DD-PBE0": 0.57, "HISS": 0.73, "HSE06, relaxed": 0.52}, "stablest_of_these_charges_at_the_conduction_edge,_before_any_hop": {"r²SCAN": "−2", "HSE06": "−2", "DD-PBE0": "−2", "HISS": "−2", "HSE06, relaxed": "−2"}, "those_methods_agree_on_it": true, "note_on_the_runs": "A run of rough relaxations has up to four, with the time of all and the steps of the longest.", "run_times": ["rough r²SCAN relaxations of a search, in our DFT code, 11 runs (168 to 170 atoms): 78 to 3,969 s each on 8 vCPUs (AMD EPYC, Intel Xeon).", "rough r²SCAN relaxations of a search, in our DFT code, 36 runs (168 to 170 atoms): 98 to 2,737 s each on 4 vCPUs (AMD EPYC, Intel Xeon).", "relaxations with a learned potential, and not DFT, 2 runs (170 atoms): 5 to 9 s each on one shared H100.", "r²SCAN relaxation and single point, in our DFT code (170 atoms): 716 s on 16 vCPUs (Intel Xeon).", "single points in HSE06, DD-PBE0, HISS, with the search for lower states, in our DFT code, 3 runs (170 atoms): 52 to 266 s each on one H100.", "HSE06 relaxation and single point, in our DFT code, 3 runs (170 atoms): 27 to 123 s each on one H100.", "r²SCAN force constants by finite differences, in our DFT code, 4 runs (168 to 170 atoms): 176 to 1,112 s each on 8 vCPUs (AMD EPYC, Intel Xeon).", "r²SCAN relaxation and single point, in our DFT code, 4 runs (168 to 170 atoms): 173 to 855 s each on 8 vCPUs (AMD EPYC, Intel Xeon).", "the molecule O₂ in each method, in our DFT code (2 atoms): 291 s on 8 vCPUs (AMD EPYC).", "r²SCAN relaxation and single point, in our DFT code (168 atoms): 13 s on one H200.", "single points in HSE06, DD-PBE0, HISS, with the search for lower states, in our DFT code (168 atoms): 37 s on one H200.", "HSE06 relaxation and single point, in our DFT code (168 atoms): 28 s on one H200.", "single points in r²SCAN, HSE06, DD-PBE0, HISS, with the search for lower states, in our DFT code (168 atoms): 120 s on one H200.", "single points in HSE06, with the search for lower states, in our DFT code (168 atoms): 39 s on one H200."]}